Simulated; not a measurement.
{"formula": "Nb12Pd3In", "space_group": "Pmmm", "property": "optical response and colour of a metal", "method": {"name": "r²SCAN", "program": "dft", "known_error": "In our tests on 21 metals, its reflectance near 633 nm missed the measured one by 4 percentage points in the median, but by 19 to 28 in copper, TiN and AuAl₂, and in an earlier test by 38 in VN."}, "notes": ["The spectrum is that of independent particles, without local fields or spin–orbit coupling. The free electrons' damping isn't calculated, but taken as 0.1 eV. The transitions between bands are smeared by 0.1 eV, and their lifetimes, which would smooth peaks and dips, are left out.", "A reflectance is a flat surface's at normal incidence, and the colour is that of its mirror reflection in daylight. They and ε are means over polarisations. The film is free-standing and has that mean ε, and the sunlight is AM1.5G. The sphere is far smaller than the wavelength, and a value for a range is a mean over photon energy.", "The lowest plasmon is taken as the first energy at which ε₁ rises through zero with an ε₂ under 2, or under 5 if that zero is sharp. The strongest peak of energy loss can lie far higher. Over 8 eV ε₁ often grazes zero, so the plasmon can be many eV wide, and another zero could have counted. Its energy hasn't been tested against measurement."], "structure": {"cell": {"a": 5.193, "b": 5.197, "c": 10.463}, "sites": [["Nb", "2i", 0.2487, 0, 0], ["Nb", "2j", 0.2415, 0, 0.5], ["Nb", "2r", 0, 0.5, 0.1198], ["Nb", "2r", 0, 0.5, 0.3658], ["Nb", "4v", 0.5, 0.247, 0.2479], ["Pd", "1f", 0.5, 0.5, 0], ["Pd", "2q", 0, 0, 0.246], ["In", "1h", 0.5, 0.5, 0.5]], "relaxed_in": "r²SCAN", "starting_structure": "a calculated one, made by putting other elements into a structure from the Materials Project or the Crystallography Open Database and relaxing it with the learned potential PET-OMat"}, "values": {"unscreened_plasma_energy_of_free_electrons_eV": 2.52, "least_unscreened_plasma_energy_over_polarisations_eV": 2.09, "polarisation_of_plasmon_and_onset": "along b", "lowest_plasmon_eV": 17.15, "interband_onset_eV": null, "reflectance_percent": {"450 nm": 65, "550 nm": 65, "633 nm": 65, "650 nm": 66}, "permittivity_at_633_nm": {"ε1": -7.7, "ε2": 32}, "interband_ε2": {"0.5 eV": 125, "0.75 eV": 92, "1 eV": 73, "1.25 eV": 56, "1.5 eV": 43, "2 eV": 31, "3 eV": 15, "5 eV": 11}, "plasmonic_quality_−ε1/ε2_at_633_nm": 0.24, "colour_CIELAB": {"L*": 85, "a*": 0, "b*": 0, "C*": 0}, "sunlight_absorbed_by_an_opaque_piece_percent": 32, "daylight_through_a_10_nm_film_percent": 13, "width_of_hyperbolic_range_eV": 0.0, "absorption_of_a_small_sphere_in_water_um2_per_um3": {"400 to 700 nm": 11, "700 to 1350 nm": 3.0}, "mean_interband_ε2_from_800_to_2500_nm": 74}, "ground_state": {"method": "r²SCAN", "program": "dft", "energy_above_hull_meV_per_atom": 50, "magnetic_order": "none"}, "notes_on_the_results": {"notes": ["The free electrons' plasma energy is 2.52 eV (2.6 along a, 2.8 along b and 2.1 along c). The plasmon is given for light polarised along b, where the crystal conducts best. With the transitions between bands, the lowest plasmon lies at 17.15 eV, where that polarisation's ε₁ rises through zero and ε₂, with the free electrons' part, is 1.3.", "Up to 8 eV, the mean ε₂ of the transitions between bands has a local peak of 13 at 4.1 eV. For light polarised along b, the ε₂ of the transitions between bands is already over 1 at 0.3 eV, the lowest energy that is looked at, so no onset is given. A clear window, in which it stays under 1 just above the plasmon, is looked for only where the plasmon lies under 5 eV.", "At 633 nm, depending on the polarisation, it reflects 64% along a, 67% along b and 65% along c, a contrast of 3 points.", "The absorption of a small sphere of it in water has no strong, clear peak between 0.5 and 5 eV, but rises to 49 μm² per μm³ by 5 eV. The sphere's plasmon needs ε₁ near −3.5 and a small ε₂.", "From 0.42 eV to 0.83 eV, ε₁ is negative for one polarisation and positive for another. But to count as hyperbolic it has to be larger in size than ε₂ in both, and no such range is 0.05 eV wide. Within that stretch it comes nearest at 0.54 eV, where ε is −15 + 122i along a, −11 + 127i along b and 10 + 118i along c."]}, "run_times": {"this_property": ["r²SCAN single point with independent-particle optics (16 atoms, 216 k-points, 272 bands, k·p interpolation between the k-points): 8.5 min on 4 vCPUs (Intel Xeon)."]}}